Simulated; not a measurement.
{"property": "the formation energy and dipole of a step, from a vicinal face", "crystal": "MoSi₂, in the C11b structure", "terrace": "(110)", "step": "the step along [3-31]", "vicinal_face": "(2 1 -3)", "PBEsol_sizes_ang": {"terraces' width": 3.39, "step's period": 7.82, "step's height": 2.26}, "series": ["The step along [3-31] on MoSi₂(110), by the terraces' width", "The step along [3-31] between (110) terraces, on the (2 1 -3) faces of C11b crystals, by the crystal"], "method": "Plane-wave PAW DFT in VASP 6.6.1, in r²SCAN+rVV10, PBEsol, RPBE and LDA, with the datasets Si and Mo_pv (made for PBE), a cutoff of 400 eV and 0.3 eV of first-order Methfessel–Paxton smearing, from which the energies are extrapolated to none. In rVV10, b is 11.95. PBEsol relaxed the atoms, keeping their symmetry, until no force passed 0.009 eV/Å, with rough real-space projectors and 22 k-points in the whole zone. Each method's energy is a single point on that structure, stretched to the method's own bulk lattice, on 122 k-points in PBEsol and as dense a mesh in the others. Each slab's energy includes a small correction for the truncation of its Ewald sum. The runs have no spin. There is no spin–orbit, zero-point or thermal term. No reconstruction was tried, though some real faces and edges have one.", "definitions": "A vicinal face is a regular staircase of terraces and steps, each one layer high. The step's energy is the face's energy less that of its terraces, for each period or length of step, so it includes the steps' interaction at this spacing. The terraces' part is read from a straight line through the energies of relaxed flat slabs of 4 to 12 layers, whose single points have 625 k-points, at as many Mo atoms for the area projected on the terrace. That fit, and the mean that gives the terrace's work function, weight the thicker slabs more. No edge with partly filled rows or swapped atoms was tried. The dipole is the fall in the work function from the flat terrace's, times the face's area for each period of step and the vacuum's permittivity, and is positive with its positive end outward. Each slab was cut from the bulk crystal with a centre of inversion, so that its two faces are alike, and no atom is held. Lengths are in Å, and atoms are listed from the outermost in. Neighbours are those within 3.13 Å as cut. An atom's move and the mean change in its distances to them are from the slab as cut. Its d centre is the mean energy of its filled d states, relative to the Fermi level.", "known_errors": "This method missed our check against 13 measured step energies, some of which are free energies at high temperature. r²SCAN+rVV10's median error was 17% (PBEsol 11%, LDA 14%, RPBE 41%), within our mark of 20%, but only 61% of clearly different pairs came in the right order, where we asked for 80%. Its eight values on Cu, Ag, Pt and Pb were all within 20%, and two on TiN(100) within 31%. On Nb(110) it was five times the measured value, whose surface probably held oxygen. Its dipoles were 28% under the measured one on Cu(111), and 76% under on Pt(111). In PBEsol tests, steps' energies on Cu(111), Cu(100), Ru(0001), Mo(110) and Ir(111) stayed within ±1.5% in slabs 16 to 24 Å thick. Al's were up to 17% higher at 18 Å than at 24 Å with a denser k-mesh and wider smearing, and their dipoles were up to 3.5 times as large, or of the other sign. From 24 to 36 Å, four of Al's then stayed within ±3%, though their dipoles still moved by 10 to 28%. One on Ir(110) varied by ±9% from 18 to 30 Å, one on Pb(100) by ±10% from 18 to 24 Å, and one on Pb(111) by ±13% from 18 to 36 Å. On wide terraces of Cu and Ag, a k-mesh 1.7 times as dense each way moved them by 1 to 3%. Relaxing in each method moved those on Cu, Ru, Mo and TiN(100) by at most 0.5%. None of 13 steps found a lower structure when shaken in a cell twice as long.", "step_energy_meV_per_period": {"r²SCAN+rVV10": 1352, "PBEsol": 1349, "RPBE": 1085, "LDA": 1378}, "step_energy_meV_per_ang": {"r²SCAN+rVV10": 172.7, "PBEsol": 172.5, "RPBE": 137.2, "LDA": 176.9}, "agreement": "The methods agree on its sign, and their range is 23% of their mean.", "changes_in_PBEsol's_energy_per_period_in_numerical_checks": {"a slab about 13 Å thick in place of 18": "+16 meV (1%)", "a k-mesh about 1.25 times as coarse each way": "+0 meV (0%)", "the two flat slabs of the nearest thicknesses in place of the line through all": "-4 meV (0%)"}, "trial_with_spin": "In r²SCAN+rVV10, on the relaxation's k-mesh and begun with 1 μB on each transition-metal atom, the thinner slab kept no moment over 0.05 μB.", "vicinal_face's_surface_energy_J_per_m2": {"r²SCAN+rVV10": 2.819, "PBEsol": 2.712, "RPBE": 2.214, "LDA": 2.783}, "vicinal_face's_work_function_eV": {"r²SCAN+rVV10": 4.24, "PBEsol": 4.23, "RPBE": 4.05, "LDA": 4.42}, "step_dipole_debye_per_period": {"r²SCAN+rVV10": -0.055, "PBEsol": 0.008, "RPBE": -0.017, "LDA": 0.009}, "change_in_PBEsol's_dipole_on_the_thinner_slab": "+0.001 debye", "in_PBEsol": {"missing_neighbours_per_period_beyond_the_terraces'": 6.0, "fall_in_the_step's_energy_by_relaxation_meV_per_period": 203, "slab": {"face": "(2 1 -3)", "atoms": {"Mo": 12, "Si": 24}, "thickness_in_the_terrace's_layers": 8.0, "cell_ang": [[7.818, 0.0, 0.0], [-1.957, 4.069, 0.0], [0.0, 0.0, 25.8]], "upper_face's_atoms_that_lack_neighbours": ["Si at -0.59 2.24 19.75; 6 neighbours; moved by +0.07 +0.05 -0.04; bonds -0.7%", "Mo at 1.96 2.23 19.67; 6 neighbours; moved by +0.01 +0.04 -0.12; bonds -3.2%; d centre -2.19 eV", "Si at 4.53 2.27 19.61; 6 neighbours; moved by -0.03 +0.07 -0.17; bonds -1.6%", "Si at 0.62 0.34 18.64; 9 neighbours; moved by -0.03 +0.03 +0.11; bonds +0.1%", "Si at 3.24 0.31 18.63; 9 neighbours; moved by -0.01 -0.01 +0.09; bonds +0.0%", "Mo at 5.85 0.35 18.49; 9 neighbours; moved by -0.01 +0.03 -0.05; bonds -0.6%; d centre -2.60 eV"]}}, "terrace's_surface_energy_J_per_m2": {"r²SCAN+rVV10": 2.573, "PBEsol": 2.443, "RPBE": 2.019, "LDA": 2.504}, "terrace's_work_function_eV": {"r²SCAN+rVV10": 4.18, "PBEsol": 4.24, "RPBE": 4.02, "LDA": 4.43}, "bulk_lattices_ang": {"r²SCAN+rVV10": {"a": 3.199, "c": 7.813}, "PBEsol": {"a": 3.191, "c": 7.822}, "RPBE": {"a": 3.229, "c": 7.898}, "LDA": {"a": 3.18, "c": 7.794}}, "run_times": ["r²SCAN+rVV10 fit of a bulk lattice, in VASP (3 atoms): 1,175 s on 16 vCPUs (AMD EPYC).", "PBEsol fit of a bulk lattice, in VASP (3 atoms): 464 s on 16 vCPUs (AMD EPYC).", "RPBE fit of a bulk lattice, in VASP (3 atoms): 415 s on 16 vCPUs (AMD EPYC).", "LDA fit of a bulk lattice, in VASP (3 atoms): 745 s on 16 vCPUs (AMD EPYC).", "PBEsol relaxation of a slab, in VASP, 3 runs (33 to 36 atoms): 298 to 4,768 s each on 32 vCPUs (AMD EPYC).", "r²SCAN+rVV10 single point of a slab, in VASP, 4 runs (33 to 36 atoms): 1,855 to 8,901 s each on 32 vCPUs (AMD EPYC).", "PBEsol relaxation of a slab, in VASP, 8 runs (12 to 30 atoms): 307 to 1,913 s each on 16 vCPUs (AMD EPYC, Intel Xeon).", "r²SCAN+rVV10 single point of a slab, in VASP, 8 runs (12 to 30 atoms): 354 to 4,265 s each on 16 vCPUs (AMD EPYC, Intel Xeon).", "PBEsol single point of a slab, in VASP, 4 runs (33 to 36 atoms): 483 to 1,572 s each on 32 vCPUs (AMD EPYC).", "PBEsol single point of a slab, in VASP, 8 runs (12 to 30 atoms): 276 to 1,912 s each on 16 vCPUs (AMD EPYC).", "RPBE single point of a slab, in VASP, 3 runs (33 to 36 atoms): 703 to 1,931 s each on 32 vCPUs (AMD EPYC, Intel Xeon).", "RPBE single point of a slab, in VASP, 7 runs (12 to 30 atoms): 281 to 1,930 s each on 16 vCPUs (AMD EPYC).", "LDA single point of a slab, in VASP, 3 runs (33 to 36 atoms): 667 to 2,126 s each on 32 vCPUs (AMD EPYC, Intel Xeon).", "LDA single point of a slab, in VASP, 7 runs (12 to 30 atoms): 268 to 1,947 s each on 16 vCPUs (AMD EPYC)."]}